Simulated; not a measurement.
{"formula": "Sr3Mn2HfO9", "space_group": "P-3m1", "property": "effective masses", "method": {"name": "r²SCAN+U without spin–orbit coupling or phonons, as the bare bands' conductivity masses, averaged over each edge's carriers at 300 K", "program": "The DFT code and BoltzTraP2 26.3.1", "known_error": "We have no test on magnets, whose masses depend strongly on the functional and the U."}, "notes": ["A carrier's mass is the harmonic mean over directions.", "The distance to the next band is the least at one k-point, among the states within 0.1 eV of the edge.", "The moments are held in their order, which a real crystal may have lost at 300 K. Another order, even of nearly the same energy, can halve or double a heavy mass.", "These masses can depend strongly on the U, and with the same U two codes differed by a quarter in one of our tests. Real carriers in such a crystal may hop as small polarons, which are left out.", "The remaining notes are on the crystal's structure and ground state.", "In our tests on oxides, the gap in r²SCAN with a U missed measured ones by 0.5 eV on average, and was about as often too wide as too narrow.", "r²SCAN+U can choose the wrong magnetic order, or give one to a crystal that really has none."], "caution": "Some of these results are doubtful; see the notes after them.", "values": {"electron_mass_mₑ": 0.77, "electron_masses_by_direction_mₑ": {"in the ab plane": 0.77, "along c": 0.75}, "electron_density_of_states_mass_mₑ": 5.3, "effective_density_of_conduction_states_at_300_K_per_cm3": 3.1e+20, "conduction_bottom_at": "Γ", "distance_to_the_next_conduction_band_of_its_spin_eV": 0.0, "hole_mass_mₑ": 2.1, "hole_masses_by_direction_mₑ": {"in the ab plane": 2.1, "along c": 2.2}, "hole_density_of_states_mass_mₑ": 3.5, "effective_density_of_valence_states_at_300_K_per_cm3": 1.6e+20, "valence_top_at": "A", "distance_to_the_next_valence_band_of_its_spin_eV": 0.01}, "structure": {"cell": {"a": 5.503, "c": 6.776}, "sites": [["Sr", "1a", 0, 0, 0], ["Sr", "2d", "1/3", "2/3", 0.317], ["Mn", "2d", "1/3", "2/3", 0.8386], ["Hf", "1b", 0, 0, 0.5], ["O", "3e", 0.5, 0, 0], ["O", "6i", 0.1735, 0.8265, 0.677]], "relaxed_in": "r²SCAN+U (U = 1.7 eV on Mn)", "starting_structure": "a calculated one from the Alexandria database"}, "ground_state": {"method": "r²SCAN+U", "program": "dft", "energy_above_hull_meV_per_atom": 15, "magnetic_order": "antiferromagnetic"}, "notes_on_the_results": {"notes": ["Two bands of one spin meet at the conduction bottom."]}, "run_times": {"this_property": ["r²SCAN+U single point with band energies, 6 runs (15 atoms, 288 k-points, spin-polarised): from 23 s (bands at 38 k-points) to 69 s (bands at 320 k-points) on 16 vCPUs (AMD EPYC), summing to 5.0 min.", "BoltzTraP2, band interpolation and Boltzmann transport (15 atoms, 12 bands, 749 irreducible k-points): 31 s on 4 vCPUs (AMD EPYC).", "Together these used 82 vCPU-minutes."]}}